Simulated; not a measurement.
{"formula": "BaCu2Au3", "space_group": "P6/mmm", "property": "Mössbauer parameters", "of": {"nucleus": "197Au"}, "method": {"name": "r²SCAN", "program": "dft", "known_error": "Those of linear gold(I) were 11 to 38% too small, and those of square-planar gold(III) up to 1.9 mm/s off, most of all where the measured one is near zero."}, "notes": ["Spin–orbit coupling is left out, which can move the gradients at and beside Au. In our tests it moved some heavy elements' by next to nothing, and Bi's in Bi₂Se₃ by over half.", "The line was fitted to shifts from −1.47 to +2.45 mm/s, so one outside that range may be further off."], "structure": {"cell": {"a": 5.839, "c": 4.065}, "sites": [["Ba", "1a", 0, 0, 0], ["Cu", "2c", "1/3", "2/3", 0], ["Au", "3g", 0.5, 0, 0.5]], "relaxed_in": "r²SCAN", "starting_structure": "a calculated one from the Alexandria database"}, "values": {"sites": {"Au": {"isomer_shift_mm_per_s": null, "quadrupole_splitting_mm_per_s": 2.64, "Vzz_1e21_V_per_m2": 23.4, "asymmetry": 0.63, "Vzz_axis": "at right angles to c"}}}, "ground_state": {"method": "r²SCAN", "program": "dft", "energy_above_hull_meV_per_atom": 75, "magnetic_order": "none"}, "notes_on_the_results": {"notes": ["The parameters are for atoms at rest. Velocities are for the γ ray of 77.3 keV. The splitting has the sign of eQVzz, for the ground level's tabulated quadrupole moment Q of +547 mb (Stone, IAEA, INDC(NDS)-0833, 2021).", "At Au the isomer shift comes out as +3.09 mm/s.", "By Löwdin's projections in the DFT code, Au's d orbitals hold 9.73 electrons, and dxy + dx²−y² − (dxz + dyz)/2 − dz² is −0.01, with z along the axis of Vzz. These counts move charge from anions to cations, so they compare only between sites with like neighbours, and to about 0.03 electron. A positive imbalance makes Vzz more positive, but uneven p orbitals, which aren't counted, often outweigh it.", "The isomer shift is against a source in Pt, from the density at the nucleus by a straight line that is fitted to the measured shifts of 12 sites. It misses those by nearly a fifth of their range, so the shift isn't given as a value."]}, "run_times": {"this_property": ["r²SCAN single point with electric field gradients (6 atoms, 3,920 k-points): 78 s on 4 vCPUs (Intel Xeon).", "r²SCAN single point with electric field gradients on a coarser k-mesh as a check (6 atoms, 1,936 k-points): 23 s on 4 vCPUs (Intel Xeon).", "r²SCAN single point (6 atoms, 972 k-points): 21 s on 4 vCPUs (AMD EPYC).", "Together these used 8.1 vCPU-minutes."]}}